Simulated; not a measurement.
{"material": "amorphous Sb₂₇S₇₃", "family": "infrared chalcogenide glasses", "design": {"base": "S", "second": "Sb", "second_percent": 27, "third": null, "third_percent": 0, "fourth": null, "fourth_percent": 0}, "nominal_atomic_percent": {"S": 73.0, "Sb": 27.0}, "method": "One cell of this glass. A learned potential (a NEP) made a melt of about 100 atoms at 1400 K. The DFT code then cooled it on r²SCAN+rVV10's own forces, from 1200 to 300 K at 14 K/ps under 0.3 GPa, at Γ, with large-core PAW datasets, a cutoff of 300 eV, a smearing of 0.15 eV, steps of 7 fs and a loose convergence of the electrons. It then relaxed the atoms and the volume at 0 K, with its usual datasets. One cell's values scatter about the glass's. The load was chosen to bring six trial glasses near their measured densities when a learned potential cooled them. So fast a quench leaves more disorder than a real glass has, and the composition may really crystallise or unmix. The DFT code calculated the cells in r²SCAN+rVV10 at Γ, without spin. A cell counts as relaxed if no force is over 0.15 eV/Å. A learned potential proposes how the ions follow a strain or a field, and directions in which it slides are pinned. That can leave one cell's modulus a fifth too high. The moduli are Voigt's averages, an upper bound. Neighbours are counted within 0.4 Å of the sum of their covalent radii but not across four-membered rings, and their means are over the atoms. The mean bond length averages each kind of bond's median. The formation energy is from the elements' crystals, in the same build and at the same cutoff but on their own k-meshes, with no correction. The electrons' responses are plain r²SCAN's. ε∞ and the Born charges are by perturbation theory, on a shifted 2×2×2 mesh. The spectrum is the DFT code's, of independent electrons on a 2×2×2 mesh, with the empty bands raised by HSE06's shift. Tauc's line is fitted where α is 100,000 to 400,000 per cm. The index is at 1550 nm, from that spectrum alone. The index leaves out the defects' absorption, below the Tauc gap or under 0.25 eV in r²SCAN. From that cut up to the foot of the range of Tauc's fit, or to 0.2 eV above the cut if that is higher, ε₂ is capped by a curve of Tauc's form, (1 − cut/E)², which is scaled to meet the spectrum there, so that ε₂ falls to zero with no step. That shape is a choice. The cut, and the share of ε₂ that the cap keeps, are the whole glass's. A nearly gapless cell's index can be a fifth from the others'. In plain r²SCAN this cell's gap is 1.65 eV at Γ, but 1.47 eV on the spectrum's mesh, so a gap at Γ overstates its band gap.", "check_against_measurements": "None of these values has been checked against measurements.", "atoms_in_the_cell": {"S": 75, "Sb": 28}, "density_g_per_cm3": 3.348, "youngs_modulus_gpa": null, "mean_coordination": 2.291, "mean_bond_length_angstrom": 2.369, "formation_energy_ev_per_atom": -0.097, "static_dielectric_constant": 12.147, "refractive_index": 2.516, "tauc_gap_ev": null, "bulk_modulus_gpa": null, "shear_modulus_gpa": null, "electronic_dielectric_constant": 6.549, "hse06_gap_between_levels_at_gamma_ev": 2.169, "failures": [], "structure_relaxed_by_dft": {"cubic_cell_side_angstrom": 14.233, "positions_angstrom": {"S": [[9.498, 13.711, 13.978], [3.035, 7.646, 1.199], [6.481, 13.161, 11.944], [1.052, 5.99, 11.317], [5.973, 4.176, 13.105], [8.752, 2.335, 4.54], [12.742, 5.799, 9.135], [10.868, 12.218, 3.223], [3.275, 7.486, 3.236], [6.739, 3.007, 10.167], [6.264, 7.385, 9.596], [12.933, 3.645, 13.41], [14.023, 1.5, 6.557], [13.741, 4.804, 10.627], [10.966, 10.833, 7.249], [1.452, 1.604, 0.193], [13.269, 13.441, 8.816], [4.077, 13.935, 1.009], [2.564, 3.452, 7.254], [2.952, 0.231, 5.046], [10.804, 7.43, 6.011], [11.718, 2.546, 9.051], [6.837, 1.301, 0.726], [13.456, 0.83, 11.799], [2.707, 5.237, 10.366], [10.107, 0.113, 6.974], [10.276, 10.099, 12.303], [7.432, 12.098, 7.376], [11.947, 6.82, 12.486], [6.203, 10.562, 8.03], [4.11, 11.249, 13.32], [12.428, 1.617, 13.403], [2.598, 9.483, 6.068], [14.06, 2.082, 4.554], [1.201, 4.8, 1.662], [4.133, 10.812, 11.31], [1.204, 11.5, 10.551], [2.939, 1.977, 8.623], [5.852, 1.89, 6.563], [8.026, 14.216, 11.025], [6.942, 4.595, 2.049], [4.46, 2.742, 12.73], [4.136, 4.783, 7.247], [6.767, 12.696, 5.526], [2.925, 0.164, 11.616], [0.269, 13.104, 3.12], [13.869, 9.586, 13.311], [4.162, 10.799, 2.44], [1.503, 12.511, 6.798], [10.115, 2.594, 1.568], [12.742, 12.544, 0.188], [4.593, 7.657, 12.625], [13.04, 9.074, 10.061], [13.35, 10.38, 5.055], [0.992, 6.903, 7.284], [9.603, 1.239, 3.047], [9.363, 8.709, 5.21], [8.259, 6.794, 12.307], [8.91, 7.22, 0.011], [3.343, 2.002, 4.081], [8.797, 3.945, 7.195], [13.387, 4.051, 4.584], [6.327, 7.137, 6.345], [10.446, 3.15, 10.558], [5.74, 4.26, 3.686], [6.814, 8.212, 2.781], [11.789, 5.783, 1.733], [7.231, 1.114, 9.511], [1.43, 10.54, 7.391], [13.842, 5.388, 7.461], [5.704, 5.326, 0.526], [7.497, 11.392, 4.104], [14.054, 7.271, 4.063], [10.174, 10.957, 9.165], [2.4, 9.833, 10.891]], "Sb": [[10.591, 5.282, 13.885], [7.097, 13.16, 0.134], [10.636, 8.716, 10.302], [1.361, 5.357, 4.052], [12.407, 13.904, 2.21], [11.5, 8.73, 13.937], [10.598, 2.462, 6.36], [12.569, 8.938, 6.964], [13.175, 11.099, 11.473], [4.166, 0.273, 7.24], [3.871, 2.143, 0.84], [7.662, 8.545, 7.846], [7.909, 6.812, 4.475], [8.9, 1.83, 13.734], [11.054, 0.108, 9.254], [4.913, 9.145, 0.525], [1.42, 9.148, 3.861], [13.215, 3.725, 1.749], [0.087, 11.14, 1.444], [3.211, 6.736, 8.472], [2.214, 13.339, 13.747], [5.819, 1.763, 4.121], [1.48, 2.085, 11.95], [8.624, 4.512, 9.525], [5.54, 9.836, 4.182], [6.584, 8.596, 11.688], [13.339, 13.301, 6.344], [11.967, 10.091, 3.016]]}}, "notes_on_the_results": {"why_null": "Values of tauc_gap_ev that aren't known to be sound are left out. Values of youngs_modulus_gpa, bulk_modulus_gpa and shear_modulus_gpa that aren't known to be sound are left out."}, "run_times": ["melt and quench on a learned NEP in LAMMPS, and an anneal on PET-MAD-S 1.6, of which only 4 hot melts are used here, 6 runs (97 to 103 atoms): 1,552 to 1,796 s each on 4 vCPUs (AMD EPYC).", "r²SCAN+rVV10 dynamics in the DFT code, for one of a quench's four stages, 16 runs (97 to 103 atoms): 232 to 448 s each on one H100.", "r²SCAN+rVV10 relaxation, 4 runs (97 to 103 atoms): 39 to 432 s each on 8 vCPUs (AMD EPYC, Intel Xeon).", "r²SCAN optical spectrum and HSE06 levels in the DFT code, 4 runs (97 to 103 atoms): 137 to 170 s each on 16 vCPUs (Intel Xeon).", "r²SCAN+rVV10 elastic constants in the DFT code, with the ions' moves proposed by the learned potential PET-MAD-S 1.6, 4 runs (97 to 103 atoms): 174 to 441 s each on 16 vCPUs (AMD EPYC, Intel Xeon).", "r²SCAN response to a field in the DFT code, 4 runs (97 to 103 atoms): 15 to 21 s each on one H100.", "r²SCAN+rVV10 force constants in the DFT code, along moves proposed by the learned potential PET-MAD-S 1.6, 4 runs (97 to 103 atoms): 139 to 221 s each on 16 vCPUs (AMD EPYC, Intel Xeon)."]}